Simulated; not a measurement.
{"formula": "Na2CdSn", "space_group": "P6_3/mmc", "property": "electric field gradients and quadrupole couplings", "method": {"name": "r²SCAN", "program": "dft", "known_error": "In our tests on 74 crystals, 83 quadrupole couplings of various elements lay typically 10% from the measured ones, and within 25% four times in five, though small ones can be far off."}, "notes": ["The gradients are for atoms at rest. Vzz is the tensor's principal value of largest size. A coupling is the size of eQVzz/h, for the isotope's tabulated quadrupole moment Q (Stone, IAEA, INDC(NDS)-0833, 2021).", "Spin–orbit coupling is left out, which can move the gradients at and beside Sn. In our tests it moved some heavy elements' by next to nothing, and Bi's in Bi₂Se₃ by over half."], "caution": "Some of these results are doubtful; see the notes after them.", "structure": {"cell": {"a": 4.997, "c": 10.067}, "sites": [["Na", "4f", "1/3", "2/3", 0.5828], ["Cd", "2b", 0, 0, 0.25], ["Sn", "2c", "1/3", "2/3", 0.25]], "relaxed_in": "r²SCAN", "starting_structure": "a measured one from the Crystallography Open Database"}, "values": {"sites": {"Na": {"Vzz_1e21_V_per_m2": -0.2, "asymmetry": 0.0, "Vzz_axis": "along c (along its bonds to Na and Sn)", "isotope": "23Na", "quadrupole_coupling_size_MHz": 0.512, "highest_NQR_line_MHz": 0.256}, "Cd": {"Vzz_1e21_V_per_m2": 18.2, "asymmetry": 0.0}, "Sn": {"Vzz_1e21_V_per_m2": -3.67, "asymmetry": 0.0}}}, "ground_state": {"method": "r²SCAN", "program": "dft", "energy_above_hull_meV_per_atom": 0, "magnetic_order": "none"}, "notes_on_the_results": {"notes": ["At Cd and Sn, a coarser mesh of k-points may change the gradient by up to a quarter, or by 0.04 × 10²¹ V/m² where it is small.", "The remaining notes are on the crystal's structure and ground state.", "Only estimates put some other structures of this formula higher, so one may still be lower. They rest partly on a stored DFT result in the DFT code's r²SCAN+rVV10, shifted by a fit to the scale of the DFT code's r²SCAN, and partly on a structure that a learned potential relaxed, and DFT didn't.", "The ground state's bands, in r²SCAN, touch or overlap only slightly, and that functional can close a real gap."]}, "run_times": {"this_property": ["r²SCAN single point with electric field gradients (8 atoms, 2,312 k-points): 11 s on 16 vCPUs (AMD EPYC).", "r²SCAN single point with electric field gradients (8 atoms, 1,183 k-points): 15 s on 4 vCPUs (AMD EPYC).", "Together these used 3.9 vCPU-minutes."]}}